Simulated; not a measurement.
{"property": "hyperfine couplings of a paramagnetic defect, as ESR and ENDOR would see them", "host": "monoclinic HfO₂", "formula": "HfO2", "defect": "Se on a site of O", "symbol": "Se_O", "charge": 3, "spin_S": "1/2", "lies_on": "site 2 of O's 2 kinds (3 Hf at a mean 2.08 Å in the crystal)", "method": "Every coupling is calculated by DFT, and not measured, in the plane-wave PAW program VASP 6.6.1 (a patched build), with the tensors as in Szász, Hornos, Marsman and Gali (Phys. Rev. B 88, 075202). Each is under its method's name: the screened hybrid HSE06; DD-PBE0, an unscreened hybrid with a share of 1/ε∞ = 0.22 of exact exchange (with ε∞ from r²SCAN in our DFT code); the meta-GGA r²SCAN; or the GGA PBEsol. With less exact exchange a trapped carrier tends to spread further. The cell has 144 sites, on r²SCAN's lattice from our DFT code, with the Γ point alone, a cutoff of 400 eV and the PAW files Hf_sv, O and Se_GW. The starting structure and the spin came from an earlier search over sites, shapes and spins, in r²SCAN and HSE06 in our DFT code. HSE06 relaxed it at that spin, aiming at forces under 0.05 eV/Å. Each method was then made self-consistent at that one structure and spin, from HSE06's orbitals. The contact term includes VASP's perturbative term for the core's polarisation at O, which VASP finds with a GGA's potential in every method. It leaves out the frozen core's polarisation at Hf and Se. No quadrupole coupling is given for Hf, as the field gradient there depends too much on the PAW file or on spin–orbit coupling. The calculation is scalar-relativistic, with no spin–orbit coupling, and so has no g shift and no orbital term. It has no vibrations either. Nuclear spins, moments and abundances are from EasySpin's table, after Stone (IAEA INDC(NDS)-0658 and 0650).", "lab_check": "For nuclei other than transition-metal guests' own, the method passed its check against 73 measured couplings of 45 centres: HSE06's median error in a coupling's size was 7%, with 65 within 30%. DD-PBE0's was 7%, r²SCAN's 10% and PBEsol's 19%. HSE06's median error in 16 measured quadrupole couplings' sizes was 8%, and 58 of 71 centres had the point group of their source's model. Signs weren't checked, and many of the measured values were read from abstracts or from others' tables. Another 8 measured centres have no finished calculation.", "known_error": "In tests in HSE06 on a few centres, the largest coupling of the atom with the most spin changed by up to 7% in a cell twice as large (5 centres, in SiC, AlN, Si₃N₄ and HfO₂), by up to 3% with a higher cutoff and finer grids (9 centres), and by under 1% when relaxed further (10). In the first two of those tests, weaker couplings changed by up to 11% and 6%. All of those were at the Γ point. For five more centres in smaller cells of InGaZnO₄, In₂O₃ and ZnO, three of them at a mean-value point, the higher cutoff and finer grids changed none by over 4%. In narrower gaps the spin reaches further, and the errors are larger: for Se⁺ in Si, in PBEsol, 512 sites on a mesh changed the nearest Si's coupling by about 20%, and a weaker one by over a factor of two. Each PAW file was tested on a few small radicals or free ions, against all-electron X2C in PySCF in the same functional, with the coupling's operator by our own code. Each isotope below has VASP's error in a for the worst test with s-like spin, and for the worst with pure p or d spin, whose a comes from polarisation alone, where there was such a test. Those errors are percentages of the all-electron HSE06 value, and a positive one lies on the side away from zero. With p or d spin, much of r²SCAN's and PBEsol's difference from HSE06 in a is this error in the core's treatment, so b and the atoms' spins compare the functionals more fairly. The field gradients weren't tested in that way. Quadrupole couplings of B, Zn, Ga, Ge and In may be somewhat off. Searching 47 defects again, with three times the random moves, found a state that was over 0.1 eV lower at 5 of their 154 stable charges (3%), all in oxides.", "definitions": "Couplings are for H = S·A·I, with the state's whole spin S, and include the sign of the isotope's magnetic moment. The isotropic part a is the contact term. The axial part b is half of the dipolar principal value of largest size, so an axial tensor has a + 2b along its axis and a − b across it. At g = 2, 28.0 MHz splits a line by 1 mT. Vzz is the electric field gradient's principal value of largest size, and η is |Vxx − Vyy|/|Vzz|. In the methods other than HSE06, b and Vzz are from the principal values whose axes lie nearest to HSE06's. An atom's spin is the net spin, in electrons, of all the space that is nearer to it than to any other atom, so a vacancy's is shared among its neighbours. The parts by angular momentum are those within its PAW sphere, which misses much of a diffuse orbital and can take in some of a neighbour's. Places are in Å from the defect's middle. They and the axes are in the Cartesian frame of the primitive cell below. A small v is a vacancy.", "notes": ["In the search this charge was never the lowest, at any Fermi level in the gap, so it would be seen only out of equilibrium, as after light or irradiation."], "structure_in_HSE06": {"in_words": "One Se lies between the sites, with 2 O at 1.93 to 1.98 Å and 3 Hf at 2.55 to 2.83 Å. A 3-fold site of O is empty, 1.50 Å from the Se.", "atoms_as_element_x_y_z_spin": ["Se 0.06 0.38 -0.65 0.47", "O -0.59 2.16 -0.29 0.14", "O 0.29 -1.17 -1.85 0.09", "Hf 0.69 0.35 2.65 0.01", "O 1.98 -0.87 1.50 0.03", "Hf 1.26 -2.13 -0.10 0.04", "Hf -2.22 0.71 0.45 0.00", "O -1.09 1.26 2.14 0.01", "O -0.14 1.39 -2.95 0.11", "Hf 1.67 0.34 -2.76 0.00", "O -0.62 -2.86 -0.25 0.01", "O -0.49 -1.21 3.18 0.00", "O 2.30 1.83 -1.31 0.00", "O -2.55 -0.79 -1.00 0.02", "O 1.71 1.81 1.32 0.02", "O 2.69 -0.80 -1.09 0.00"]}, "spin_on_all_atoms_by_element": {"HSE06": {"Hf": 0.05, "O": 0.48, "Se": 0.47}, "DD-PBE0": {"Hf": 0.05, "O": 0.48, "Se": 0.47}, "r²SCAN": {"Hf": 0.05, "O": 0.5, "Se": 0.45}, "PBEsol": {"Hf": 0.07, "O": 0.51, "Se": 0.42}}, "isotopes": {"⁷⁷Se": {"I": "1/2", "γ/2π_MHz/T": 8.157, "natural_abundance_percent": 7.63, "tests_on_radicals": {"with s-like spin": {"all_electron_a_in_HSE06_MHz": 1098, "VASP's_error_percent": {"HSE06": 2, "r²SCAN": -3, "PBEsol": 5}}, "with pure p spin": {"all_electron_a_in_HSE06_MHz": -26.3, "VASP's_error_percent": {"HSE06": 36, "r²SCAN": 220, "PBEsol": -86}}, "VASP's_error_in_b_in_HSE06_percent": 2}}, "¹⁷O": {"I": "5/2", "γ/2π_MHz/T": -5.774, "Q_barn": -0.0256, "natural_abundance_percent": 0.038, "tests_on_radicals": {"with s-like spin": {"all_electron_a_in_HSE06_MHz": -275, "VASP's_error_percent": {"HSE06": 3, "r²SCAN": 15, "PBEsol": 6}}, "with pure p spin": {"all_electron_a_in_HSE06_MHz": -58.8, "VASP's_error_percent": {"HSE06": 5, "r²SCAN": 69, "PBEsol": 19}}, "VASP's_error_in_b_in_HSE06_percent": 2}}, "¹⁷⁷Hf": {"I": "7/2", "γ/2π_MHz/T": 1.728, "Q_barn": 3.37, "natural_abundance_percent": 18.6, "tests_on_radicals": {"with pure d spin": "none", "with s-like spin": {"all_electron_a_in_HSE06_MHz": 511, "VASP's_error_percent": {"HSE06": 10, "r²SCAN": 10, "PBEsol": 12}}, "VASP's_error_in_b_in_HSE06_percent": -7}}}, "about_the_shells": "No symmetry was imposed on the runs. The approximate point group has those of the crystal's operations that keep the nearby atoms within 0.07 Å (0.2 Å in a flexible network, if its bonds match), and the main spins and their couplings within 15%, in HSE06 or on a mesh if one was run. Spins and tensors are averaged over it, since the supercell and its k-point often have less symmetry than the defect. Where they split like nuclei by more than that, the group found is too low. A shell is the nuclei of one element that lie about as far from the defect's middle and whose principal values match within about 5% of the largest, by symmetry or by chance. Its values are their mean, and its place, neighbours and axis are those of one of them. Only the defect's own atoms, those with the most spin and the most strongly coupled are given, and none that lies nearly as close to the defect's image in the next cell. The values are for one frozen structure, whose spin can be gathered on fewer atoms than ESR finds. A real centre that hops or tunnels between like distortions shows their average, and one on another of the host's sites may differ.", "approximate_point_group": "C1", "shells": [{"nucleus": "⁷⁷Se", "count": 1, "role": "the defect's own and the one with the most spin in HSE06", "place_Å": "0.06 0.38 -0.65", "neighbours": "2 O at 1.93 to 1.98 Å and 3 Hf at 2.55 to 2.83 Å", "spin_on_each_atom": {"HSE06": 0.469, "DD-PBE0": 0.465, "r²SCAN": 0.448, "PBEsol": 0.419}, "spin_in_its_sphere_in_HSE06": {"s": 0.041, "p": 0.297, "d": 0.012}, "isotropic_a_MHz": {"HSE06": 1155, "DD-PBE0": 1124, "r²SCAN": 1128, "PBEsol": 995}, "axial_b_MHz": {"HSE06": 269, "DD-PBE0": 266, "r²SCAN": 257, "PBEsol": 233}, "principal_values_in_HSE06_MHz": [1693, 909, 863], "axis_of_b_in_HSE06": "0.50 -0.24 0.83"}, {"nucleus": "¹⁷O", "count": 1, "place_Å": "-0.59 2.16 -0.29", "from_the_nearest_atom_with_the_most_spin_Å": 1.93, "neighbours": "1 Se at 1.93 Å and 3 Hf at 2.17 to 2.30 Å", "spin_on_each_atom": {"HSE06": 0.144, "DD-PBE0": 0.143, "r²SCAN": 0.141, "PBEsol": 0.131}, "spin_in_its_sphere_in_HSE06": {"s": 0.004, "p": 0.121}, "isotropic_a_MHz": {"HSE06": -29.2, "DD-PBE0": -28.3, "r²SCAN": -37.2, "PBEsol": -23.2}, "core's_part_of_a_in_HSE06_MHz": 20.6, "axial_b_MHz": {"HSE06": -25.3, "DD-PBE0": -25.1, "r²SCAN": -24.7, "PBEsol": -21.4}, "principal_values_in_HSE06_MHz": [-79.8, -4.89, -2.77], "axis_of_b_in_HSE06": "-0.06 0.79 0.61", "quadrupole_coupling_eQVzz/h_MHz": {"HSE06": -5.98, "DD-PBE0": -5.93, "r²SCAN": -5.98, "PBEsol": -5.32}, "η_in_HSE06": 0.23}, {"nucleus": "¹⁷O", "count": 1, "place_Å": "-0.14 1.39 -2.95", "from_the_nearest_atom_with_the_most_spin_Å": 2.53, "neighbours": "3 Hf at 2.07 to 2.16 Å", "spin_on_each_atom": {"HSE06": 0.113, "DD-PBE0": 0.114, "r²SCAN": 0.117, "PBEsol": 0.116}, "spin_in_its_sphere_in_HSE06": {"s": 0.005, "p": 0.093}, "isotropic_a_MHz": {"HSE06": -36.8, "DD-PBE0": -35.5, "r²SCAN": -40.8, "PBEsol": -26.7}, "core's_part_of_a_in_HSE06_MHz": 15.1, "axial_b_MHz": {"HSE06": -18.2, "DD-PBE0": -18.2, "r²SCAN": -18.7, "PBEsol": -17.5}, "principal_values_in_HSE06_MHz": [-73.1, -18.7, -18.5], "axis_of_b_in_HSE06": "-0.11 -0.47 0.88", "quadrupole_coupling_eQVzz/h_MHz": {"HSE06": 1.63, "DD-PBE0": 1.62, "r²SCAN": 1.55, "PBEsol": 1.54}, "η_in_HSE06": 0.75}, {"nucleus": "¹⁷O", "count": 1, "place_Å": "0.29 -1.17 -1.85", "from_the_nearest_atom_with_the_most_spin_Å": 1.98, "neighbours": "1 Se at 1.98 Å and 3 Hf at 2.13 to 2.24 Å", "spin_on_each_atom": {"HSE06": 0.093, "DD-PBE0": 0.093, "r²SCAN": 0.091, "PBEsol": 0.085}, "spin_in_its_sphere_in_HSE06": {"s": 0.003, "p": 0.071}, "isotropic_a_MHz": {"HSE06": -23.3, "DD-PBE0": -22.6, "r²SCAN": -28.3, "PBEsol": -18.1}, "core's_part_of_a_in_HSE06_MHz": 11.9, "axial_b_MHz": {"HSE06": -15.9, "DD-PBE0": -15.7, "r²SCAN": -15.4, "PBEsol": -13.1}, "principal_values_in_HSE06_MHz": [-55.0, -8.77, -6.11], "axis_of_b_in_HSE06": "-0.42 0.90 0.06", "quadrupole_coupling_eQVzz/h_MHz": {"HSE06": -5.3, "DD-PBE0": -5.27, "r²SCAN": -5.37, "PBEsol": -4.84}, "η_in_HSE06": 0.14}, {"nucleus": "¹⁷O", "count": 1, "place_Å": "1.98 -0.87 1.50", "from_the_nearest_atom_with_the_most_spin_Å": 3.14, "neighbours": "4 Hf at 2.12 to 2.39 Å", "spin_on_each_atom": {"HSE06": 0.033, "DD-PBE0": 0.033, "r²SCAN": 0.034, "PBEsol": 0.037}, "spin_in_its_sphere_in_HSE06": {"s": 0.001, "p": 0.021}, "isotropic_a_MHz": {"HSE06": -6.6, "DD-PBE0": -6.41, "r²SCAN": -8.38, "PBEsol": -4.83}, "core's_part_of_a_in_HSE06_MHz": 3.46, "axial_b_MHz": {"HSE06": -4.35, "DD-PBE0": -4.41, "r²SCAN": -4.69, "PBEsol": -4.72}, "principal_values_in_HSE06_MHz": [-15.3, -2.28, -2.22], "axis_of_b_in_HSE06": "0.68 -0.46 0.57", "quadrupole_coupling_eQVzz/h_MHz": {"HSE06": -0.71, "DD-PBE0": -0.72, "r²SCAN": -0.78, "PBEsol": -0.68}, "η_in_HSE06": 0.77}, {"nucleus": "¹⁷O", "count": 1, "place_Å": "-2.55 -0.79 -1.00", "from_the_nearest_atom_with_the_most_spin_Å": 2.89, "neighbours": "4 Hf at 2.11 to 2.27 Å", "spin_on_each_atom": {"HSE06": 0.02, "DD-PBE0": 0.02, "r²SCAN": 0.022, "PBEsol": 0.024}, "spin_in_its_sphere_in_HSE06": {"s": 0.001, "p": 0.014}, "isotropic_a_MHz": {"HSE06": -8.09, "DD-PBE0": -7.98, "r²SCAN": -9.32, "PBEsol": -7.16}, "core's_part_of_a_in_HSE06_MHz": 2.27, "axial_b_MHz": {"HSE06": -3.06, "DD-PBE0": -3.08, "r²SCAN": -3.51, "PBEsol": -3.38}, "principal_values_in_HSE06_MHz": [-14.2, -5.07, -5.0], "axis_of_b_in_HSE06": "0.82 0.57 -0.04", "quadrupole_coupling_eQVzz/h_MHz": {"HSE06": -1.01, "DD-PBE0": -0.99, "r²SCAN": -0.94, "PBEsol": -0.87}, "η_in_HSE06": 0.22}, {"nucleus": "¹⁷⁷Hf", "count": 1, "place_Å": "-2.22 0.71 0.45", "from_the_nearest_atom_with_the_most_spin_Å": 2.55, "neighbours": "6 O at 2.00 to 2.30 Å and 1 Se at 2.55 Å", "spin_on_each_atom": {"HSE06": 0.001, "DD-PBE0": 0.001, "r²SCAN": 0.001, "PBEsol": 0.005}, "spin_in_its_sphere_in_HSE06": {"d": -0.002}, "isotropic_a_MHz": {"HSE06": -8.02, "DD-PBE0": -7.66, "r²SCAN": -9.47, "PBEsol": -5.54}, "axial_b_MHz": {"HSE06": 0.73, "DD-PBE0": 0.73, "r²SCAN": 0.69, "PBEsol": 0.68}, "principal_values_in_HSE06_MHz": [-9.35, -8.13, -6.56]}, {"nucleus": "¹⁷O", "count": 1, "place_Å": "1.71 1.81 1.32", "from_the_nearest_atom_with_the_most_spin_Å": 2.94, "neighbours": "4 Hf at 2.15 to 2.32 Å", "spin_on_each_atom": {"HSE06": 0.015, "DD-PBE0": 0.016, "r²SCAN": 0.017, "PBEsol": 0.018}, "spin_in_its_sphere_in_HSE06": {"s": 0.001, "p": 0.011}, "isotropic_a_MHz": {"HSE06": -3.9, "DD-PBE0": -3.77, "r²SCAN": -4.65, "PBEsol": -2.91}, "core's_part_of_a_in_HSE06_MHz": 1.89, "axial_b_MHz": {"HSE06": -2.42, "DD-PBE0": -2.45, "r²SCAN": -2.66, "PBEsol": -2.73}, "principal_values_in_HSE06_MHz": [-8.74, -1.55, -1.41], "axis_of_b_in_HSE06": "0.56 0.57 0.60", "quadrupole_coupling_eQVzz/h_MHz": {"HSE06": -0.81, "DD-PBE0": -0.81, "r²SCAN": -0.79, "PBEsol": -0.76}, "η_in_HSE06": 0.44}], "agreement_between_methods": {"about": "Each is against HSE06. The overlap is 1 − Σ|s − s′|/Σ(|s| + |s′|) over all atoms, and is 1 where their spins are the same. The counts and the mean are over the shells above that have a principal value of 5 MHz or more in HSE06, and the mean is of the changes' sizes, in the principal value whose axis lies nearest to that of HSE06's largest. DD-PBE0 has nearly HSE06's share of exact exchange in this host, so their agreement is little test.", "DD-PBE0": {"overlap_of_the_atoms'_spins": 0.99, "shells_with_the_same_sign_of_a": "8 of 8", "same_strongest_shell": true, "mean_change_in_the_largest_principal_value_percent": 2}, "r²SCAN": {"overlap_of_the_atoms'_spins": 0.97, "shells_with_the_same_sign_of_a": "8 of 8", "same_strongest_shell": true, "mean_change_in_the_largest_principal_value_percent": 11}, "PBEsol": {"overlap_of_the_atoms'_spins": 0.93, "shells_with_the_same_sign_of_a": "8 of 8", "same_strongest_shell": true, "mean_change_in_the_largest_principal_value_percent": 14}}, "host_crystal": {"space_group": "P2_1/c", "primitive_cell_Å": ["5.1136 0.0000 -0.0068", "0.0000 5.1816 0.0000", "-0.8647 0.0000 5.2237"], "supercell_matrix": [[-1, 2, -1], [1, 2, 1], [2, -1, -1]], "nearest_image_Å": 12.4}, "run_times": ["a rough start in PBEsol or PBEsol+U, an HSE06 relaxation, and the couplings in HSE06 and then in the three other methods, in VASP (144 atoms): 4,433 s on 16 vCPUs (Intel Xeon)."]}